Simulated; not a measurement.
{"fragment": "SiClF2", "formula": "SiClF2", "face": "PtSi(011)", "about": "Part of a network of reactions for the thermal atomic layer deposition of PtSi on itself. The slab was cut from the crystal at rev-vdW-DF2's lattice (a = 5.657, b = 3.626, c = 5.967 Å), and is 8.2 Å thick, with its lowest 50% of atoms held and Si outermost. In rev-vdW-DF2 it had the lowest surface energy of 37 endings of 9 low-index faces that aren't polar, each in its smallest cell, at chemical potentials midway between those of the film's equilibria with its two neighbouring solids. In rev-vdW-DF2's tests of this slab with Cl, CO and an adatom, a finer k-mesh than the energies' moved an energy of adsorption by up to 0.02 eV (1.4%), and more held layers by 0.11 eV (9.7%), where the percentages are of those energies' mean size.", "method": "Plane-wave PAW DFT. rev-vdW-DF2 made the structures and vibrations, from starts that learned potentials proposed, and r²SCAN+rVV10, optB88-vdW and RPBE are single points on those structures. optB88-vdW is close kin to rev-vdW-DF2, so their agreement shows little, and RPBE has no dispersion, so it binds large fragments too weakly. A star marks what is adsorbed. Each fragment is alone in its cell on a clean face, where a film that grows is crowded and rough. Energies are electronic, with no zero-point energy unless they say so. The slab is Pt48Si48, with its lowest 48 atoms held, in a cell of 1.58 nm² by 25 Å, with a dipole correction. Its k-mesh is 2×2 shifted for structures and 2×2 shifted for energies, which are extrapolated from a Gaussian smearing of 0.2 eV. Each energy had a search for lower electronic states. rev-vdW-DF2's also tested for a magnet, and the other methods have spin only where it found one. Free molecules and solids were relaxed in rev-vdW-DF2 too, in cells and meshes of their own, and each method has one cutoff for them and the slab. Atoms count as bonded within 1.22 times the sum of their covalent radii plus 0.1 Å, and hollows of different stacking aren't told apart. Wavenumbers are with the slab held still, so by the reduced mass the stretch of a bond to one of its atoms is too low, by up to about half where that atom is much the lighter.", "search": "The learned potential PET-MAD relaxed 112 starts, which were made by docking it at random sites. It then tried 64 changes to the lowest. Another learned potential relaxed 144 more starts. DFT relaxed 5 of the proposed structures.", "known_errors": ["Against 9 binding energies of H, O and small molecules on Ru, Rh and Ir, derived from measurements, the mean absolute error was 0.33 eV (29% of the mean size) in rev-vdW-DF2, 0.49 (43%) in r²SCAN+rVV10, 0.33 (29%) in optB88-vdW and 0.29 (25%) in RPBE. In rev-vdW-DF2, all of them were too strong. RPBE's error is mostly that of NH₃ and two alkanes, which it binds too weakly or not at all. In rev-vdW-DF2, 7 differences between them of over 0.2 eV (0.61 on average) were 25% off, and 100% had the right sign. So rev-vdW-DF2 missed our pass mark (0.2 eV and 25%, with differences under 50% off and 85% right in sign). Trends between faces are barely tested. No measured case had a halogen, a precursor or a large ligand, or was on Mo or a compound.", "A random 75 early fragments were searched again, about three times as hard and from another seed. In rev-vdW-DF2 that found a state over 0.1 eV lower (3% of a mean formation energy) in 6 of them, by at most 0.8 eV. The larger ones among them had had about 50 to 65 starts on PET-MAD, where later ones have 112."], "first_starts_that_became_something_else_on_PET-MAD": {"SiF2* + Cl*": 7, "SiF* + Cl* + F*": 1, "SiClF* + F*": 1}, "formation_energy_eV": {"reaction": "2 HF(g) + SiH4(g) + HCl(g) → SiClF2* + 3.5 H2(g)", "rev-vdW-DF2": -4.25, "r²SCAN+rVV10": -4.61, "optB88-vdW": -4.42, "RPBE": -3.49, "range": "1.12 eV, 27% of their mean size (0.36 eV without RPBE)", "signs": "agree"}, "in_rev-vdW-DF2": {"bonded": "Si to 1 Si", "bonds_to_the_slab_Å": {"Si2–Si(s)": [2.33]}, "own_bonds_Å": {"F1–Si2": 1.6, "Si2–F3": 1.6, "Si2–Cl4": 2.05}, "bader_charge_e": -0.2, "bader_charges_e": {"F1": -0.85, "Si2": 2.24, "F3": -0.85, "Cl4": -0.73}, "work_function_eV": {"clean": 5.07, "with_it": 5.3}, "largest_move_of_a_slab_atom_Å": 0.08, "wavenumbers_cm-1": "17 28 30 103 147 158 224 273 381 545 825 891", "structure_Å": "F1 0.00 0.00 2.28; Si2 1.39 -0.78 2.15; F3 2.49 0.14 2.87; Cl4 1.24 -2.52 3.22; Si(s) 1.96 -1.15 -0.08"}, "run_times": ["a search for a fragment's poses with the learned potential PET-MAD (100 atoms): 397 s on 16 vCPUs (AMD EPYC).", "relaxations with a learned potential, and not DFT (100 atoms): 39 s on one shared H100.", "rev-vdW-DF2 relaxation of a slab, 6 runs (96 to 100 atoms): 43 to 146 s each on 16 vCPUs (AMD EPYC).", "rev-vdW-DF2 single point on a slab, with a search for lower electronic states, 3 runs (96 to 100 atoms): 25 to 295 s each on 16 vCPUs (AMD EPYC).", "r²SCAN+rVV10 single point on a slab, with a search for lower electronic states, 2 runs (96 to 100 atoms): 137 to 226 s each on 16 vCPUs (AMD EPYC, Intel Xeon).", "optB88-vdW single point on a slab, with a search for lower electronic states, 2 runs (96 to 100 atoms): 42 to 49 s each on 16 vCPUs (AMD EPYC).", "RPBE single point on a slab, with a search for lower electronic states, 2 runs (96 to 100 atoms): 25 to 36 s each on 16 vCPUs (AMD EPYC, Intel Xeon).", "rev-vdW-DF2 force constants of an adsorbate by finite differences in the DFT code (100 atoms): 453 s on 16 vCPUs (AMD EPYC)."]}